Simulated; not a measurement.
{"formula": "Co4InS8", "space_group": "F-43m", "property": "a calculation that gave no result", "of": {"calculation": "the spins' linear response", "settings": {"transition": "Curie", "functional": "r2SCAN"}}, "method": {"name": "the spins' linear response, for the crystal as relaxed in r²SCAN", "program": "dft"}, "caution": "The crystal's structure or ground state is in some doubt; see the notes after the results.", "structure": {"cell": {"a": 9.714}, "sites": [["Co", "16e", 0.3791, 0.3791, 0.3791], ["In", "4a", 0, 0, 0], ["S", "16e", 0.1437, 0.1437, 0.1437], ["S", "16e", 0.6083, 0.6083, 0.6083]], "relaxed_in": "r²SCAN", "starting_structure": "a calculated one from the Alexandria database"}, "ground_state": {"method": "r²SCAN", "program": "dft", "energy_above_hull_meV_per_atom": 78, "magnetic_order": "ferromagnetic", "kind_of_order_is_decided_in_this_method": false}, "notes_on_the_results": {"notes": ["The calculation in r²SCAN gave no ordering temperature. The response couldn't be completed, as happens where a moment dies on the finer mesh or the state is unstable, so there are no values.", "The remaining notes are on the crystal's structure and ground state.", "The magnetic order is undecided, since the lowest states are too close to rank with confidence. DFT often gives a metal weak moments that the real one lacks, so this one's may not be real.", "The ground state's Fermi level lies less than 0.1 eV below a gap of about 0.8 eV, with 1 hole between them for every 13 atoms."]}, "run_times": {"this_calculation": ["r²SCAN single point (13 atoms, 4×4×4 k-mesh, spin-polarised, light settings): 21 s on 4 vCPUs (Intel Xeon).", "r²SCAN single point with exchange couplings, stopped by an error (13 atoms, 7×7×7 k-mesh, spin-polarised): 97 s on 16 vCPUs (Intel Xeon).", "Together these used 27 vCPU-minutes."]}}